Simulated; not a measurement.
{"formula": "NaSrScF6", "space_group": "P-31c", "property": "Bader charges", "method": {"name": "r²SCAN, with Bader's analysis of the density", "program": "our DFT code", "known_error": "In our tests on over 100 crystals, our DFT code's and VASP's mean charges of an element differed by 0.01 e in the median, and by about 0.3 e at most, in perchlorates, where our DFT code's match a calculation with all the electrons."}, "notes": ["A Bader charge is not an oxidation state: in a salt it's usually smaller, and in an alloy it also counts how the atoms share the space.", "Our own script averages the atoms' charges, and gives any maximum of the density on a bond between two like atoms of a non-metal or metalloid to those atoms.", "The remaining notes are on the crystal's structure and ground state.", "The gap of a halide in r²SCAN is typically 25 to 35% too narrow, by our tests."], "structure": {"cell": {"a": 5.619, "c": 10.177}, "sites": [["Na", "2c", "1/3", "2/3", 0.25], ["Sr", "2b", 0, 0, 0], ["Sc", "2d", "2/3", "1/3", 0.25], ["F", "12i", 0.0335, 0.3693, 0.6394]], "relaxed_in": "r²SCAN", "starting_structure": "a calculated one from the Alexandria database"}, "values": {"mean_charges_e": {"Na": 0.9, "Sr": 1.75, "Sc": 2.24, "F": -0.82}, "mean_basin_volumes_Å3": {"Na": 7.9, "Sr": 17.9, "Sc": 8.1, "F": 17.4}}, "ground_state": {"method": "r²SCAN", "program": "our DFT code", "energy_above_hull_meV_per_atom": 33, "magnetic_order": "none"}, "run_times": {"this_property": ["Our DFT code, r²SCAN single point with Bader charges (18 atoms, 196 k-points): 25 s on 4 vCPUs (Intel Xeon)."]}}